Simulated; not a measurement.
{"formula": "CuAgZn2", "space_group": "P4/mmm", "property": "optical response and colour of a metal", "method": {"name": "r²SCAN", "program": "dft", "known_error": "In our tests on 21 metals, its reflectance near 633 nm missed the measured one by 4 percentage points in the median, but by 19 to 28 in copper, TiN and AuAl₂, and in an earlier test by 38 in VN."}, "notes": ["The spectrum is that of independent particles, without local fields or spin–orbit coupling. The free electrons' damping isn't calculated, but taken as 0.1 eV. The transitions between bands are smeared by 0.1 eV, and their lifetimes, which would smooth peaks and dips, are left out.", "A reflectance is a flat surface's at normal incidence, and the colour is that of its mirror reflection in daylight. They and ε are means over polarisations. The film is free-standing and has that mean ε, and the sunlight is AM1.5G. The sphere is far smaller than the wavelength, and a value for a range is a mean over photon energy.", "r²SCAN puts the filled d bands of Cu and Ag too high, so any transitions from them begin too low, in a true metal by some tenths of an eV.", "The lowest plasmon is taken as the first energy at which ε₁ rises through zero with an ε₂ under 2, or under 5 if that zero is sharp. The strongest peak of energy loss can lie far higher. Over 8 eV ε₁ often grazes zero, so the plasmon can be many eV wide, and another zero could have counted. Its energy hasn't been tested against measurement."], "caution": "The crystal's structure or ground state is in some doubt; see the notes after the results.", "structure": {"cell": {"a": 3.979, "c": 3.547}, "sites": [["Cu", "1a", 0, 0, 0], ["Ag", "1c", 0.5, 0.5, 0], ["Zn", "2e", 0, 0.5, 0.5]], "relaxed_in": "r²SCAN", "starting_structure": "a calculated one from the Alexandria database"}, "values": {"unscreened_plasma_energy_of_free_electrons_eV": 9.64, "least_unscreened_plasma_energy_over_polarisations_eV": 9.53, "polarisation_of_plasmon_and_onset": "none, as they are those of the mean ε", "lowest_plasmon_eV": 9.79, "interband_onset_eV": null, "reflectance_percent": {"450 nm": 61, "550 nm": 64, "633 nm": 70, "650 nm": 75}, "permittivity_at_633_nm": {"ε1": -9.5, "ε2": 8.1}, "interband_ε2": {"0.5 eV": 12, "0.75 eV": 2.4, "1 eV": 0.9, "1.25 eV": 0.46, "1.5 eV": 0.43, "2 eV": 8.0, "3 eV": 9.2, "5 eV": 4.2}, "plasmonic_quality_−ε1/ε2_at_633_nm": 1.2, "colour_CIELAB": {"L*": 84, "a*": 2, "b*": 4, "C*": 4}, "sunlight_absorbed_by_an_opaque_piece_percent": 18, "daylight_through_a_10_nm_film_percent": 34, "width_of_hyperbolic_range_eV": 0.0, "absorption_of_a_small_sphere_in_water_um2_per_um3": {"400 to 700 nm": 21, "700 to 1350 nm": 0.7}, "mean_interband_ε2_from_800_to_2500_nm": 2.0}, "ground_state": {"method": "r²SCAN", "program": "dft", "energy_above_hull_meV_per_atom": 67, "magnetic_order": "none"}, "notes_on_the_results": {"notes": ["The free electrons' plasma energy is 9.64 eV (9.5 across c and 9.9 along c). With the transitions between bands, the lowest plasmon lies at 9.79 eV, where the mean ε₁ rises through zero and ε₂, with the free electrons' part, is 1.9.", "Up to 8 eV, the mean ε₂ of the transitions between bands has a local peak of 10 at 2.3 eV. It is already over 1 at 0.3 eV, the lowest energy that is looked at, so no onset is given. But it falls under 1 higher up. Counting only energies below 5 eV, it stays there longest from 0.97 eV, and that stretch ends at 1.68 eV. A clear window, in which it stays under 1 just above the plasmon, is looked for only where the plasmon lies under 5 eV.", "At 633 nm, depending on the polarisation, it reflects 70% across c and 68% along c, a contrast of 2 points.", "The absorption of a small sphere of it in water has no strong, clear peak between 0.5 and 5 eV, but rises to 126 μm² per μm³ by 5 eV. The sphere's plasmon needs ε₁ near −3.5 and a small ε₂.", "The remaining notes are on the crystal's structure and ground state.", "Another structure of this formula, one from Alexandria in space group P4/mmm too but with its atoms arranged differently, lies 43 meV per atom below the crystal."]}, "run_times": {"this_property": ["r²SCAN single point with independent-particle optics (4 atoms, 1,024 k-points, 51 bands, k·p interpolation between the k-points): 47 s on 4 vCPUs (Intel Xeon)."]}}